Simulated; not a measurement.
{"formula": "La2NiMnO6", "space_group": "P2_1/c", "property": "electric field gradients and quadrupole couplings", "method": {"name": "r²SCAN+U (U = 2.4 eV on Ni and 1.7 eV on Mn)", "program": "our DFT code", "known_error": "In our tests on 74 crystals, none a known magnet or with a U, 83 quadrupole couplings lay typically 10% from the measured ones, but small ones can be far off, and in four salts with nearly degenerate d orbitals Fe's Mössbauer splittings were mostly 1.6 to 3 times too large."}, "notes": ["The gradients are for atoms at rest. Vzz is the tensor's principal value of largest size. A coupling is the size of eQVzz/h, for the isotope's tabulated quadrupole moment Q (Stone, IAEA, INDC(NDS)-0833, 2021). A site's number counts its element's sites in the structure's order.", "The gradient at Ni is less sure than the known error says. In our repeats of gradients over 0.3 × 10²¹ V/m² that passed our other checks, our DFT code's and VASP's sizes differed by over a quarter at 17 of 48 sites of Ni and 12 of 44 of Ir, against 4% of all others.", "The gradients are those of the magnetic state, whose order, uneven filling of the orbitals or slight distortion can give a site a gradient or an asymmetry that the structure's symmetry forbids. Where it makes a site's atoms differ, the largest is given. An NQR line leaves out the hyperfine field of that order, which would split it.", "The remaining notes are on the crystal's structure and ground state.", "In our tests on oxides, the gap in r²SCAN with a U missed measured ones by 0.5 eV on average, and was about as often too wide as too narrow.", "r²SCAN+U can choose the wrong magnetic order, or give one to a crystal that really has none."], "caution": "Some of these results are doubtful; see the notes after them.", "values": {"sites": {"La": {"Vzz_1e21_V_per_m2": -9.99, "asymmetry": 0.16, "isotope": "139La", "quadrupole_coupling_size_MHz": 49.8, "highest_NQR_line_MHz": 10.6}, "Ni": {"Vzz_1e21_V_per_m2": 0.062, "asymmetry": 0.9, "isotope": "61Ni", "quadrupole_coupling_size_MHz": 0.242, "highest_NQR_line_MHz": 0.136}, "Mn": {"Vzz_1e21_V_per_m2": -0.185, "asymmetry": 0.57, "Vzz_axis": "at 32° to its shortest bond (to O)", "isotope": "55Mn", "quadrupole_coupling_size_MHz": 1.48, "highest_NQR_line_MHz": 0.42}, "O1": {"Vzz_1e21_V_per_m2": 7.38, "asymmetry": 0.11, "isotope": "17O", "quadrupole_coupling_size_MHz": 4.57, "highest_NQR_line_MHz": 1.37}, "O2": {"Vzz_1e21_V_per_m2": 7.33, "asymmetry": 0.14, "isotope": "17O", "quadrupole_coupling_size_MHz": 4.54, "highest_NQR_line_MHz": 1.36}, "O3": {"Vzz_1e21_V_per_m2": 7.34, "asymmetry": 0.12, "isotope": "17O", "quadrupole_coupling_size_MHz": 4.55, "highest_NQR_line_MHz": 1.36}}}, "structure": {"cell": {"a": 5.512, "b": 5.472, "c": 9.491, "beta": 125.34}, "sites": [["La", "4e", 0.2546, 0.022, 0.7498], ["Ni", "2a", 0, 0, 0], ["Mn", "2d", 0.5, 0, 0.5], ["O", "4e", 0.1909, 0.0081, 0.2585], ["O", "4e", 0.2713, 0.7185, 0.0361], ["O", "4e", 0.3197, 0.2327, 0.0363]], "relaxed_in": "r²SCAN+U (U = 2.4 eV on Ni and 1.7 eV on Mn)", "starting_structure": "a calculated one from the Materials Project"}, "ground_state": {"method": "r²SCAN+U", "program": "our DFT code", "energy_above_hull_meV_per_atom": 0, "magnetic_order": "ferromagnetic"}, "notes_on_the_results": {"notes": ["By Löwdin's projections, Mn's d orbitals hold 5.00 electrons, and dxy + dx²−y² − (dxz + dyz)/2 − dz² is 0.00, with z along the axis of Vzz. These counts move charge from anions to cations, so they compare only between sites with like neighbours, and to about 0.03 electron. A positive imbalance makes Vzz more positive, but uneven p orbitals, which aren't counted, often outweigh it.", "Where the asymmetry is near 1, Vzz's sign and axis say little."]}, "run_times": {"this_property": ["Our DFT code, r²SCAN+U single point with electric field gradients (20 atoms, 200 k-points, spin-polarised): 44 s on 16 vCPUs (Intel Xeon).", "Our DFT code, r²SCAN+U single point (20 atoms, 200 k-points, spin-polarised): 35 s on 16 vCPUs (AMD EPYC).", "Together these used 21 vCPU-minutes."]}}